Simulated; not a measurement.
{"formula": "La5Sc", "space_group": "R32", "property": "magnetic ground state among collinear orders", "method": {"name": "r²SCAN", "program": "dft", "known_error": "On metals with no moment on V to Ni or in an f shell in our tests, it told rightly whether a magnet has a net moment or is an antiferromagnet in 4 of 7, gave moments to 7 of 18 that have no magnetic order, and made weak magnets' moments several times too large. Its competing phases and elements may have used any of our builds. Put on one zero, their energies agreed within 0.13 meV per atom in nine of ten, but about one magnetic run in fifty ended in another state."}, "notes": ["The moments are spins alone, and a site's is that within a sphere whose radius is about 0.4 of its atom's shortest bond.", "r²SCAN can give a metal moments that are too large, or that the real one lacks, and can choose the wrong order."], "caution": "Some of these results are doubtful; see the notes after them.", "structure": {"cell": {"a": 6.456, "c": 17.676}, "sites": [["La", "6c", 0, 0, 0.1495], ["La", "9d", 0.3832, 0, 0], ["Sc", "3b", 0, 0, 0.5]], "relaxed_in": "r²SCAN", "starting_structure": "a calculated one from the Alexandria database"}, "values": {"magnetic_order": "antiferromagnetic", "kind_of_order_is_decided_in_this_method": true, "net_moment_μB_per_formula_unit": 0.0, "site_moments_μB": {"Sc": [0.59, -0.59]}, "list_of_orders": [{"order": "the ground state's order (spins opposed in none of the Sc–Sc pairs at 6.45 Å and all at 6.91 Å)", "energy_meV_per_magnetic_atom": -38}, {"order": "spins opposed in 2/3 of the Sc–Sc pairs at 6.45 Å and 2/3 at 6.91 Å (0.5 μB on Sc)", "energy_meV_per_magnetic_atom": -9.7}, {"order": "spins opposed in 2/3 of the Sc–Sc pairs at 6.45 Å and 1/3 at 6.91 Å (0.2 μB on Sc)", "energy_meV_per_magnetic_atom": -2.6}, {"order": "no moments", "energy_meV_per_magnetic_atom": 0}]}, "ground_state": {"method": "r²SCAN", "program": "dft", "energy_above_hull_meV_per_atom": 28}, "notes_on_the_results": {"notes": ["By their coarse meshes of k-points, the list's energies can be several meV off.", "Spins are parallel out to 6.46 Å, and opposed in all of the Sc–Sc pairs at 6.97 Å and in all at 9.50 Å. The spins form alternating (001) layers, 5.9 Å apart.", "This is the lowest state found from 11 collinear starts. The list's distances and energies, per Sc, are from rougher runs with fewer k-points, on the structure relaxed from parallel spins. With the two compared states relaxed and with the full k-points, this state lies 40 meV per Sc below the state without moments."]}}